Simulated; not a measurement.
{"formula": "ZrCo", "space_group": "Pm-3m", "property": "magnetic moments under pressure", "method": {"name": "r²SCAN, from cells of slightly less and more volume with the shape and atoms relaxed, at 0 K", "program": "dft", "known_error": "In our tests of r²SCAN on three strongly magnetic metals, the net moment's fall with pressure was within 12% of the measured one in two of them, but three times too small in YFe₂, and in 29 crystals whose d ln m/d ln V was 1 or more, another meta-GGA found no magnetic order in half, and typically differed by a factor of two in the rest."}, "notes": ["The remaining notes are on the crystal's structure and ground state.", "r²SCAN can give a metal moments that are too large, or that the real one lacks, and can choose the wrong order."], "values": {"log_moment_slope_with_log_volume": 1.72, "hydrostatic_bulk_modulus_GPa": 133}, "measured": ["Measured: bulk modulus 140 GPa (polycrystal, 296 K, ultrasonic)."], "structure": {"cell": {"a": 3.209}, "sites": [["Zr", "1a", 0, 0, 0], ["Co", "1b", 0.5, 0.5, 0.5]], "relaxed_in": "r²SCAN", "starting_structure": "a measured one from the Crystallography Open Database"}, "ground_state": {"method": "r²SCAN", "program": "dft", "energy_above_hull_meV_per_atom": 0, "magnetic_order": "ferromagnetic"}, "notes_on_the_results": {"notes": ["With 2% less and more volume (steps of 0.02 in ln V), and the shape and atoms relaxed, in the same magnetic order, the pressure changes by +2.76 and −2.54 GPa, which is a bulk modulus of 133 GPa.", "The integral of the spin density's size, which is 1.01 μB per atom, changes by −3.45% when squeezed and by +3.45% when stretched, so d ln m/d ln V is 1.72. The net moment changes by +0.003 and −0.003 μB per formula unit."]}, "run_times": {"this_property": ["r²SCAN relaxation in a fixed cell, 3 runs (2 atoms, 6,912 k-points, spin-polarised, 1 step): 12 to 14 s each on 4 vCPUs (AMD EPYC), summing to 39 s."]}}